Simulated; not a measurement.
{"formula": "MgSiO3", "space_group": "Pnma", "property": "Seebeck coefficient against doping and temperature", "of": {"carriers": "holes"}, "method": {"name": "Boltzmann equation at a constant relaxation time, on r²SCAN's bands with spin–orbit coupling", "program": "The DFT code and BoltzTraP2 26.3.1", "known_error": "In our only tests with gaps over 1 eV in r²SCAN, on three oxides and TiCoSb, whose gaps reach 2.2 eV, it fell short of all 14 measured coefficients, typically by a third."}, "notes": ["BoltzTraP2 interpolated the bands from 260 k-points that symmetry leaves distinct, and misses further points near the edges by about 3 meV.", "Each mass is that of one parabolic band with as many holes and the same conductivity or Seebeck coefficient.", "The values without an axis are for grains of all orientations side by side.", "While one sign of carrier conducts, the coefficient depends on how the relaxation time changes with energy, and not on its length. The second set of values has scattering in proportion to the density of states, which in doped crystals missed measurements by more, nearly always falling short, and sometimes had the wrong sign.", "Doping only moves the Fermi level in the static crystal's bands, which is crude at 10²¹ per cm³. Phonon drag and polarons are left out, and whether the crystal can be so doped or so heated isn't calculated.", "The remaining notes are on the crystal's structure and ground state.", "The measured crystal that matches it was made under high pressure, and may be only metastable at normal pressure.", "A real form can lie above another if it is made at high pressure or temperature. DFT can also misrank two forms, as r²SCAN puts rutile above anatase, and hcp Co above bcc.", "The gap in r²SCAN is typically 20 to 30% too narrow, by our tests."], "caution": "Some of these results are doubtful; see the notes after them.", "structure": {"cell": {"a": 4.933, "b": 6.899, "c": 4.774}, "sites": [["Mg", "4c", 0.0576, 0.25, 0.4849], ["Si", "4a", 0, 0, 0], ["O", "4c", 0.466, 0.25, 0.6034], ["O", "8d", 0.2015, 0.5534, 0.6965]], "relaxed_in": "r²SCAN", "starting_structure": "a measured one from the Crystallography Open Database"}, "values": {"net_doping_per_cm3": [1e+18, 1e+19, 1e+20, 1e+21], "seebeck_coefficient_microvolt_per_K": {"300 K": [694, 496, 304, 146], "600 K": [817, 619, 422, 234], "900 K": [877, 679, 481, 287]}, "seebeck_coefficient_with_scattering_by_density_of_states_microvolt_per_K": {"300 K": [597, 399, 207, 61], "600 K": [720, 522, 325, 145], "900 K": [792, 594, 396, 206]}, "seebeck_coefficient_by_axis_microvolt_per_K": {"a": {"300 K": [720, 522, 331, 171], "600 K": [840, 642, 444, 254], "900 K": [892, 694, 496, 300]}, "b": {"300 K": [675, 477, 284, 124], "600 K": [793, 595, 398, 212], "900 K": [857, 659, 461, 268]}, "c": {"300 K": [746, 548, 356, 187], "600 K": [853, 655, 458, 264], "900 K": [902, 704, 506, 310]}}, "conductivity_over_relaxation_time_1e18_per_ohm_m_s": {"300 K": [0.013, 0.13, 1.3, 10], "600 K": [0.0089, 0.089, 0.88, 8.1], "900 K": [0.0068, 0.068, 0.68, 6.5]}, "conductivity_over_relaxation_time_by_axis_1e18_per_ohm_m_s": {"a": {"300 K": [0.0087, 0.087, 0.86, 8.1], "600 K": [0.0074, 0.074, 0.73, 7.1], "900 K": [0.0062, 0.062, 0.62, 6.0]}, "b": {"300 K": [0.026, 0.26, 2.5, 18], "600 K": [0.015, 0.15, 1.4, 13], "900 K": [0.01, 0.1, 1.0, 9.4]}, "c": {"300 K": [0.0048, 0.048, 0.48, 5.1], "600 K": [0.0047, 0.048, 0.47, 4.7], "900 K": [0.0042, 0.042, 0.42, 4.1]}}, "fermi_level_below_the_valence_band_top_eV": {"300 K": [-0.14, -0.08, -0.02, 0.06], "600 K": [-0.36, -0.24, -0.12, 0.01], "900 K": [-0.61, -0.43, -0.25, -0.06]}, "conductivity_mass_in_electron_masses": {"300 K": [2.2, 2.2, 2.2, 2.7], "600 K": [3.2, 3.2, 3.2, 3.5], "900 K": [4.1, 4.1, 4.2, 4.3]}, "seebeck_mass_in_electron_masses": {"300 K": [4.7, 4.7, 4.9, 5.9], "600 K": [6.1, 6.1, 6.2, 6.4], "900 K": [6.5, 6.5, 6.5, 6.6]}, "highest_power_factor_over_relaxation_time_1e10_W_per_m_K2_s": {"300 K": 22, "600 K": 45, "900 K": 53}, "doping_at_that_power_factor_per_cm3": {"300 K": 1e+21, "600 K": 1e+21, "900 K": 1e+21}, "seebeck_coefficient_at_that_power_factor_microvolt_per_K": {"300 K": 146, "600 K": 234, "900 K": 287}, "gap_of_these_bands_eV": 6.88}, "ground_state": {"method": "r²SCAN", "program": "dft", "energy_above_hull_meV_per_atom": 201, "magnetic_order": "none"}, "notes_on_the_results": {"notes": ["The bands have a gap of 6.88 eV, against a gap of 6.88 eV without spin–orbit coupling.", "Within 0.3 eV of their top, the valence bands have maxima at a point near k = (0, 0.33, 0) (2 valleys), at a point near k = (0, 0.22, 0.07) (2 valleys, 0.08 eV lower), at a point near k = (0, 0, 0.14) (2 valleys, 0.19 eV lower), at a point near k = (0.03, 0.5, 0.14) (2 valleys, shared by 2 bands, 0.20 eV lower) and further off at other points. Here k is in the reciprocal axes of the conventional cell. Valleys with a barrier of under 15 meV between them count as one.", "The highest power factor is sought among the dopings of 10¹⁷ to 10²¹ per cm³ that give the coefficient the carriers' own sign, and leave the Fermi level within 0.5 eV of the gap. At 300, 600 and 900 K it is still rising at one of those limits.", "The remaining notes are on the crystal's structure and ground state.", "The crystal lies 201 meV per atom above another structure of this formula, a measured one (COD 1548551) in space group P2_1/c."]}, "run_times": {"this_property": ["r²SCAN+SOC single point with band energies, 3 runs (20 atoms, 72 k-points): from 13 s (bands at 92 k-points) to 28 s (bands at 146 k-points) on 16 vCPUs (AMD EPYC), summing to 59 s.", "BoltzTraP2, band interpolation and Boltzmann transport (20 atoms, 13 bands, 260 irreducible k-points): 6 s on 4 vCPUs (Intel Xeon).", "BoltzTraP2, band interpolation and search for valleys (20 atoms, 13 bands, 260 irreducible k-points): 3 s on 4 vCPUs (Intel Xeon).", "Together these used 16 vCPU-minutes."]}}